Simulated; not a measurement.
{"formula": "Pb2LuAl3O8", "space_group": "Pn-3m", "property": "Bader charges", "method": {"name": "r²SCAN, with Bader's analysis of the density", "program": "our DFT code", "known_error": "In our tests on over 100 crystals, our DFT code's and VASP's mean charges of an element differed by 0.01 e in the median, and by about 0.3 e at most, in perchlorates, where our DFT code's match a calculation with all the electrons."}, "notes": ["Sites are numbered by element in the order of the structure's list, and are given only where an element's atoms differ by 0.05 e or more.", "A Bader charge is not an oxidation state: in a salt it's usually smaller, and in an alloy it also counts how the atoms share the space.", "Our own script averages the atoms' charges, and gives any maximum of the density on a bond between two like atoms of a non-metal or metalloid to those atoms.", "The values leave out spin–orbit coupling.", "The remaining notes are on the crystal's structure and ground state.", "The gap in r²SCAN is typically 20 to 30% too narrow, by our tests.", "With spin–orbit coupling a gap in r²SCAN is usually too narrow, so it needn't be nearer the real one than the gap without."], "caution": "The crystal's structure or ground state is in some doubt; see the notes after the results.", "values": {"mean_charges_e": {"Pb": 1.35, "Lu": 2.27, "Al": 2.57, "O": -1.59}, "charges_of_unlike_sites_e": {"O1": -1.31, "O2": -1.68}, "mean_basin_volumes_Å3": {"Pb": 24.7, "Lu": 12.5, "Al": 3.5, "O": 17.0}}, "structure": {"origin_choice": 2, "cell": {"a": 9.404}, "sites": [["Pb", "8e", 0.3845, 0.3845, 0.3845], ["Lu", "4b", 0, 0, 0], ["Al", "12f", 0.5, 0.25, 0.75], ["O", "8e", 0.1363, 0.1363, 0.1363], ["O", "24k", 0.0901, 0.0901, 0.7654]], "relaxed_in": "r²SCAN", "starting_structure": "a measured one from the Crystallography Open Database"}, "ground_state": {"method": "r²SCAN", "program": "our DFT code", "energy_above_hull_meV_per_atom": 54, "magnetic_order": "none"}, "notes_on_the_results": {"notes": ["The remaining notes are on the crystal's structure and ground state.", "The ground state's band edges weren't searched for again with spin–orbit coupling, so its gap with that may be too wide."]}, "run_times": {"this_property": ["Our DFT code, r²SCAN single point with Bader charges (56 atoms, 54 k-points): 20 s on 16 vCPUs (AMD EPYC)."]}}